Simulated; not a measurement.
{"formula": "C8H6AgN3", "space_group": "P2_1/c", "property": "orbital make-up of the electronic states", "method": {"name": "r²SCAN+rVV10, with Löwdin's projections of the states", "program": "our DFT code", "known_error": "In our tests on 61 crystals, our DFT code and VASP agreed within 0.05 eV on a centre and 1 point on a share nine times in ten, but another choice of orbitals often changes a share by 10 to 60% of itself, and typically moves a centre by 0.1 eV, or by 0.3 for an early metal's d and 0.7 for a metal's p."}, "notes": ["Our DFT code projects the states on free atoms' orbitals, made orthogonal by Löwdin's method, and our own script averages over energy, so counts and shares are approximate.", "A shell's centre is the mean energy of the middle 80% of its filled states, over all its element's atoms, and its marks are the means around their 10% and 90% points. Its count includes its share of the bonds, so a formally empty shell has one too.", "Energies are from the valence-band top, and states are counted down to −12 eV. A shell may have gaps between its marks, so its centre is a mean and needn't be a level. Weight in a distant band can pull a mark far out, and the centre too.", "The shares of the highest filled and the lowest empty state are means over any states that are degenerate with them. Those within 0.3 eV can differ, since a flatter band nearby can outweigh that state.", "The rest of the states lies in shells that aren't named, such as most elements' outer s, or in no orbital, as between the atoms. Most metals' empty p shells aren't projected on, so their neighbours' counts and shares take in part of that weight.", "The remaining notes are on the crystal's structure and ground state.", "The gap in r²SCAN+rVV10 is typically 20 to 30% too narrow, by our tests."], "caution": "Some of these results are doubtful; see the notes after them.", "structure": {"cell": {"a": 6.429, "b": 13.018, "c": 10.419, "beta": 124.6}, "sites": [["Ag", "4e", 0.0771, 0.0385, 0.2388], ["C", "4e", 0.0597, 0.2307, 0.8729], ["C", "4e", 0.16, 0.1556, 0.9867], ["C", "4e", 0.2131, 0.0627, 0.6477], ["C", "4e", 0.4147, 0.1274, 0.0634], ["C", "4e", 0.4334, 0.2486, 0.3984], ["C", "4e", 0.4353, 0.068, 0.6568], ["C", "4e", 0.4487, 0.6782, 0.485], ["C", "4e", 0.4746, 0.5488, 0.3169], ["N", "4e", 0.1912, 0.2207, 0.3276], ["N", "4e", 0.2376, 0.5109, 0.2478], ["N", "4e", 0.4003, 0.0022, 0.2367], ["H", "4e", 0.0394, 0.1186, 0.0146], ["H", "4e", 0.0422, 0.107, 0.5772], ["H", "4e", 0.1374, 0.753, 0.6861], ["H", "4e", 0.2504, 0.6613, 0.4318], ["H", "4e", 0.462, 0.7086, 0.1395], ["H", "4e", 0.4864, 0.1174, 0.5958]], "relaxed_in": "r²SCAN+rVV10", "starting_structure": "a measured one from the Crystallography Open Database"}, "values": {"filled_shells": {"Ag 4d": {"electrons_per_atom": 9.8, "centre_eV": -2.46, "lower_mark_eV": -4.2, "upper_mark_eV": -1.0}, "C 2p": {"electrons_per_atom": 2.7, "centre_eV": -5.71, "lower_mark_eV": -10.5, "upper_mark_eV": -1.5}, "N 2p": {"electrons_per_atom": 3.7, "centre_eV": -4.73, "lower_mark_eV": -9.7, "upper_mark_eV": -1.3}, "H 1s": {"electrons_per_atom": 0.7, "centre_eV": -6.92, "lower_mark_eV": -10.9, "upper_mark_eV": -4.1}}, "shares_within_0.3_eV_of_the_valence_band_top_percent": {"Ag 4d": 33, "C 2p": 30, "N 2p": 24, "H 1s": 1, "the rest": 12}, "shares_within_0.3_eV_of_the_conduction_band_bottom_percent": {"C 2p": 57, "N 2p": 35, "Ag 4d": 1, "the rest": 6}, "shares_of_the_highest_filled_state_percent": {"C 2p": 34, "Ag 4d": 31, "N 2p": 24, "the rest": 10}, "shares_of_the_lowest_empty_state_percent": {"C 2p": 54, "N 2p": 34, "H 1s": 1, "the rest": 11}}, "ground_state": {"method": "r²SCAN+rVV10", "program": "our DFT code", "energy_above_hull_meV_per_atom": 232, "magnetic_order": "none"}, "notes_on_the_results": {"notes": ["What a shell has below the lowest energy that is counted, as in the 2s bands of N, O and F, is left out, so its count can be short. That limit may run through a band here, so the marks and centres of C 2p and H 1s may depend on it."]}, "run_times": {"this_property": ["Our DFT code, r²SCAN+rVV10 single point with density of states (72 atoms, 36 k-points, 315-point k-mesh for the density of states): 2.5 min on 16 vCPUs (AMD EPYC)."]}}